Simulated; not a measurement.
{"material": "amorphous SiO₂/largely crystalline HfO₂ with an oxide layer of 75% Lu and 25% Nb", "family": "dipole layers between amorphous silica and largely crystalline hafnia", "design": {"dopant": "Lu", "codopant": "Nb", "share": 25}, "added_cations_1e14_per_cm2": {"Lu": 5.44, "Nb": 1.81}, "method": "Learned potentials made this structure. NEP89 quenched the two films, and PET-MAD relaxed them, and then, with every mass set to 25 u, melted the middle of the stack at 5000 K, held it at 3200 K for 4.5 ps, cooled it to 1400 K in 9 ps and then to 100 K, and relaxed it. r²SCAN at 500 eV (PAW, Γ point, dipole correction) then relaxed it for up to 12 steps, towards 0.12 eV/Å. Atoms tagged 0 stayed where the potentials put them, and those tagged 2 moved as one body. The undoped stacks' and crystalline oxides' values were calculated beforehand in the DFT code, with the same PAW files. A threshold shift is the vacuum step of a blank, which is the same stack with a layer of HfO₂, less this stack's.", "check_against_measurements": "This method missed its check: for six elements, differences between mean shifts were 0.32 V off, where 0.25 was allowed and predicting no change gives 0.44. That supports a large change's direction, and not its size. The other quantities are unchecked. No measured shift was compared for Lu. No measured shift was compared for Nb.", "limits": "There is no silicon channel, gate metal or fixed charge, and the layer was put at the interface by hand. The potentials have no explicit long-range electrostatics. PET-MAD's energies favour large dipoles more than r²SCAN's do, so it probably exaggerates differences between layers. The slab's free faces can set its gap. The melt's height is fixed by an assumed volume for each oxide, which the added thickness mostly repeats.", "note": "This is one small glass. Its step scatters from glass to glass by 0.6 to 1.2 V, depending on the layer, so only the mean of many is a prediction. A state's shares are as the DFT code divides it among the atoms, and another division would give other shares.", "zero_of_the_shifts": "The blank only adds HfO₂ to HfO₂, which should shift nothing, yet its vacuum step lies 0.26 ± 0.05 V from that of the stack with no layer, for an unknown cause. So the zero of these shifts is unsure by about that much, and those from the blank were mostly more negative than the measured ones. This layer's mean shift is negative from the blank and positive from the stack with no layer, so the calculation doesn't show which way it moves a threshold.", "threshold_shift_of_all_cells_V": {"mean": -0.088, "standard_error": 0.078, "cells": 126, "mean_from_the_stack_with_no_layer": 0.186}, "r2SCAN": {"vacuum_step_hafnia_less_silica_eV": -0.059, "slab_gap_eV": 1.93, "highest_filled_state_shares": {"Si": 0.01, "O": 0.94, "Hf": 0.04, "Lu": 0.02, "Nb": 0.0}, "lowest_empty_state_shares": {"Si": 0.6, "O": 0.4, "Hf": 0.0, "Lu": 0.0, "Nb": 0.0}, "threshold_shift_V": -1.541, "largest_force_left_eV_per_angstrom": 1.718, "dopants": {"Lu": {"effective_coordination_number": 5.55, "oxygen_bond_angstrom": 2.212, "share_of_its_oxygens_on_Si": 0.3, "share_of_its_oxygens_on_Hf": 0.63}, "Nb": {"effective_coordination_number": 3.96, "oxygen_bond_angstrom": 1.873, "share_of_its_oxygens_on_Si": 0.25, "share_of_its_oxygens_on_Hf": 0.38}}, "Si_O_Si_bridges": 41, "oxygens_on_one_Si": 13, "O_O_bonds": 0}, "structure_from_the_learned_potentials": {"cell_angstrom": [10.5, 10.5, 29.0], "elements": "Si Si Si Si O Si O O O O O O O O Si O Si O O O O Si Si O Si O Si Si O Si O Si O O Si O O Si Si O Si O O O Si O Si O O O O O O O O Si O O O Si O O O O O O Si O O O Si O O O O Hf Hf Hf O O Hf O Hf O Hf O O Hf O O Hf Hf O O Hf Hf O O Hf Hf O O O O Hf O O Hf O Hf O O Hf O O O O O O O Hf O O O O Hf Hf O O O O O Hf Hf O O O O O O O O Hf Hf O O O O O Lu Lu O Nb O O O Lu O O O Lu Nb Lu Lu O O", "tags": "1011010101001010100110011001000000101001000111001101111100101101010111101222222221111221111221211111112211122121212122121112112122111222121222221111111111111111111111", "positions_angstrom": [[5.903, 1.275, 10.769], [0.029, 0.477, 6.114], [2.125, 2.219, 9.909], [10.088, 10.389, 13.633], [0.359, 4.674, 5.475], [9.979, 3.897, 10.766], [9.82, 3.483, 7.497], [7.416, 0.941, 11.254], [0.684, 6.24, 7.685], [7.503, 8.869, 12.043], [0.181, 1.954, 5.463], [3.672, 9.9, 7.766], [0.257, 5.373, 10.315], [10.15, 7.222, 5.486], [4.713, 3.738, 9.402], [7.643, 7.976, 5.564], [10.319, 5.969, 8.939], [6.54, 6.491, 7.362], [8.519, 3.264, 5.194], [5.378, 0.114, 9.759], [6.388, 9.794, 18.183], [5.299, 6.483, 8.374], [2.772, 0.63, 7.165], [1.347, 4.906, 16.118], [8.261, 10.068, 11.274], [7.267, 3.893, 7.416], [9.726, 9.904, 8.635], [7.88, 4.727, 12.943], [4.418, 3.445, 7.865], [9.18, 8.419, 5.99], [9.658, 9.838, 5.315], [4.358, 3.107, 6.295], [4.987, 6.878, 5.283], [2.139, 1.494, 8.393], [5.4, 2.883, 13.162], [1.559, 10.446, 6.323], [10.077, 6.402, 14.944], [0.732, 6.16, 6.055], [6.57, 6.749, 5.774], [5.228, 8.008, 8.953], [3.713, 6.039, 5.946], [9.44, 8.628, 7.61], [3.912, 6.239, 7.55], [5.154, 1.543, 12.187], [4.381, 9.404, 9.218], [3.062, 6.148, 14.016], [8.556, 4.02, 8.371], [9.779, 0.637, 7.559], [3.344, 9.142, 10.379], [7.611, 6.285, 12.594], [2.232, 6.563, 5.553], [1.209, 0.175, 13.708], [5.302, 5.274, 9.489], [9.258, 1.006, 14.368], [8.724, 3.398, 9.828], [6.77, 7.664, 12.892], [7.074, 5.351, 5.123], [8.817, 5.601, 8.694], [9.254, 4.234, 12.142], [9.993, 3.36, 5.886], [0.673, 2.9, 10.374], [2.319, 1.247, 11.187], [3.708, 4.437, 5.598], [0.581, 9.641, 9.403], [3.584, 1.677, 6.206], [5.912, 2.45, 14.637], [7.146, 3.866, 5.792], [3.232, 3.428, 10.038], [5.814, 2.699, 9.959], [8.508, 9.804, 9.692], [10.228, 7.953, 15.386], [5.812, 2.971, 5.561], [9.384, 5.494, 18.148], [0.727, 6.582, 23.824], [7.73, 6.582, 23.817], [4.23, 10.463, 22.346], [5.979, 2.628, 23.447], [7.729, 10.465, 22.348], [5.979, 4.098, 22.054], [9.481, 6.626, 21.861], [9.478, 2.627, 23.453], [3.399, 9.045, 13.956], [2.822, 6.646, 19.797], [7.751, 5.367, 20.258], [2.387, 10.012, 15.598], [5.98, 6.626, 21.861], [9.48, 4.098, 22.063], [3.147, 5.891, 15.984], [6.591, 3.838, 12.54], [4.357, 7.809, 19.484], [4.986, 1.332, 16.034], [7.73, 5.213, 22.344], [7.725, 3.775, 23.874], [6.075, 5.145, 18.378], [0.73, 5.215, 22.349], [7.967, 4.03, 18.678], [2.347, 2.873, 18.834], [4.706, 7.099, 16.184], [5.971, 8.759, 16.244], [2.399, 0.936, 19.249], [3.203, 1.377, 15.054], [9.781, 3.108, 19.183], [2.476, 1.378, 21.864], [2.478, 9.351, 22.063], [9.336, 1.275, 19.716], [2.042, 0.224, 17.471], [4.275, 9.87, 16.303], [0.727, 10.465, 22.35], [5.981, 1.375, 21.864], [6.114, 6.819, 19.579], [2.475, 6.629, 21.866], [3.95, 3.539, 13.194], [4.229, 5.214, 22.345], [4.963, 1.88, 18.004], [4.231, 6.58, 23.819], [1.296, 8.271, 15.8], [9.478, 9.35, 22.058], [4.23, 3.773, 23.872], [4.142, 0.28, 20.14], [5.98, 9.347, 22.057], [6.016, 0.738, 19.498], [7.829, 10.466, 20.242], [6.914, 7.408, 17.476], [0.728, 1.332, 23.824], [4.426, 4.418, 16.314], [8.422, 9.049, 18.227], [2.479, 2.627, 23.45], [8.26, 4.535, 14.509], [7.728, 9.024, 23.874], [0.726, 9.025, 23.875], [5.264, 7.454, 12.289], [8.976, 0.54, 17.85], [9.51, 6.671, 19.787], [2.478, 7.877, 23.451], [4.23, 9.022, 23.873], [0.729, 3.775, 23.877], [4.179, 5.277, 20.232], [7.729, 1.332, 23.823], [0.67, 0.434, 20.128], [4.228, 1.331, 23.818], [2.479, 4.1, 22.06], [9.478, 1.378, 21.867], [5.979, 7.876, 23.447], [9.478, 7.876, 23.447], [0.792, 3.544, 13.742], [6.656, 0.223, 15.806], [7.327, 3.532, 16.866], [1.858, 7.721, 11.981], [9.157, 8.466, 16.483], [8.302, 1.695, 16.053], [4.227, 3.928, 18.422], [9.739, 10.327, 11.983], [3.417, 7.576, 12.904], [9.877, 8.85, 14.062], [2.703, 5.662, 18.079], [10.138, 8.344, 19.062], [6.412, 5.463, 16.254], [7.765, 7.861, 19.842], [6.69, 7.927, 14.496], [7.31, 2.336, 19.517], [2.365, 2.205, 13.265], [10.331, 4.455, 15.005], [1.541, 9.692, 11.218], [0.759, 4.292, 18.146], [0.844, 5.678, 20.107], [9.974, 3.238, 16.36]]}, "structure_after_r2SCAN": {"cell_angstrom": [10.5, 10.5, 29.0], "elements": "Si Si Si Si O Si O O O O O O O O Si O Si O O O O Si Si O Si O Si Si O Si O Si O O Si O O Si Si O Si O O O Si O Si O O O O O O O O Si O O O Si O O O O O O Si O O O Si O O O O Hf Hf Hf O O Hf O Hf O Hf O O Hf O O Hf Hf O O Hf Hf O O Hf Hf O O O O Hf O O Hf O Hf O O Hf O O O O O O O Hf O O O O Hf Hf O O O O O Hf Hf O O O O O O O O Hf Hf O O O O O Lu Lu O Nb O O O Lu O O O Lu Nb Lu Lu O O", "tags": "1011010101001010100110011001000000101001000111001101111100101101010111101222222221111221111221211111112211122121212122121112112122111222121222221111111111111111111111", "positions_angstrom": [[5.824, 1.263, 10.762], [0.029, 0.477, 6.114], [2.174, 2.121, 9.926], [10.216, 10.08, 13.403], [0.359, 4.674, 5.475], [10.036, 3.727, 10.749], [9.82, 3.483, 7.497], [7.252, 0.778, 11.358], [0.684, 6.24, 7.685], [7.505, 8.614, 11.694], [0.181, 1.954, 5.463], [3.672, 9.9, 7.766], [0.297, 5.194, 10.268], [10.15, 7.222, 5.486], [4.729, 3.717, 9.405], [7.643, 7.976, 5.564], [10.344, 5.88, 8.942], [6.54, 6.491, 7.362], [8.519, 3.264, 5.194], [5.285, 0.142, 9.737], [6.855, 9.028, 18.058], [5.299, 6.483, 8.374], [2.772, 0.63, 7.165], [1.886, 4.263, 15.833], [8.189, 9.962, 11.17], [7.267, 3.893, 7.416], [9.726, 9.904, 8.635], [8.032, 4.563, 12.968], [4.418, 3.445, 7.865], [9.18, 8.419, 5.99], [9.658, 9.838, 5.315], [4.358, 3.107, 6.295], [4.987, 6.878, 5.283], [2.139, 1.494, 8.393], [5.59, 2.668, 13.334], [1.559, 10.446, 6.323], [10.529, 6.008, 14.73], [0.732, 6.16, 6.055], [6.57, 6.749, 5.774], [5.285, 8.036, 8.876], [3.713, 6.039, 5.946], [9.44, 8.628, 7.61], [3.912, 6.239, 7.55], [4.976, 1.655, 12.129], [4.376, 9.375, 9.191], [3.247, 5.866, 13.835], [8.556, 4.02, 8.371], [9.779, 0.637, 7.559], [3.442, 8.952, 10.393], [7.81, 6.063, 12.414], [2.232, 6.563, 5.553], [1.331, -0.136, 13.317], [5.297, 5.261, 9.476], [9.451, 0.715, 14.155], [8.739, 3.349, 9.809], [6.867, 7.406, 12.614], [7.074, 5.351, 5.123], [8.817, 5.601, 8.694], [9.361, 3.969, 12.17], [9.993, 3.36, 5.886], [0.693, 2.71, 10.343], [2.447, 1.051, 11.087], [3.708, 4.437, 5.598], [0.551, 9.558, 9.414], [3.584, 1.677, 6.206], [6.261, 1.774, 14.443], [7.146, 3.866, 5.792], [3.276, 3.354, 10.088], [5.859, 2.69, 9.95], [8.423, 9.958, 9.568], [10.341, 7.597, 15.093], [5.812, 2.971, 5.561], [9.836, 4.72, 17.973], [1.262, 5.752, 23.661], [8.265, 5.752, 23.654], [4.765, 9.633, 22.183], [6.514, 1.798, 23.284], [8.264, 9.635, 22.185], [6.514, 3.268, 21.891], [10.016, 5.797, 21.698], [10.013, 1.797, 23.29], [3.498, 8.747, 13.664], [3.326, 5.811, 19.567], [8.315, 4.562, 20.126], [2.812, 9.465, 15.554], [6.515, 5.796, 21.698], [10.015, 3.268, 21.9], [3.768, 4.85, 15.505], [6.652, 3.729, 12.689], [4.847, 6.996, 19.305], [5.421, 0.737, 15.942], [8.265, 4.383, 22.181], [8.26, 2.945, 23.711], [6.596, 4.3, 18.35], [1.264, 4.385, 22.186], [8.478, 3.225, 18.584], [2.803, 2.155, 18.738], [5.307, 6.088, 15.746], [6.428, 8.072, 16.082], [2.947, 0.237, 19.236], [3.52, 0.8, 14.997], [10.318, 2.279, 18.873], [3.011, 0.548, 21.701], [3.013, 8.521, 21.9], [9.892, 0.487, 19.577], [2.658, -0.46, 17.456], [4.726, 9.148, 16.054], [1.262, 9.635, 22.186], [6.516, 0.545, 21.701], [6.596, 6.037, 19.449], [3.01, 5.799, 21.703], [4.182, 3.35, 13.818], [4.764, 4.384, 22.182], [5.445, 1.095, 17.974], [4.766, 5.75, 23.656], [1.258, 8.175, 15.63], [10.013, 8.52, 21.895], [4.765, 2.943, 23.709], [4.683, -0.529, 20.032], [6.515, 8.517, 21.894], [6.537, -0.044, 19.388], [8.386, 9.64, 20.062], [7.237, 6.626, 17.393], [1.264, 0.503, 23.661], [5.005, 3.401, 16.262], [8.854, 8.279, 18.109], [3.014, 1.797, 23.286], [8.456, 4.355, 14.508], [8.263, 8.194, 23.711], [1.261, 8.195, 23.712], [5.37, 7.092, 12.058], [9.56, -0.291, 17.742], [10.014, 5.873, 19.607], [3.013, 7.048, 23.288], [4.765, 8.192, 23.71], [1.264, 2.945, 23.714], [4.675, 4.481, 20.086], [8.264, 0.502, 23.66], [1.202, -0.392, 19.996], [4.763, 0.501, 23.655], [3.014, 3.27, 21.897], [10.013, 0.548, 21.704], [6.514, 7.046, 23.284], [10.013, 7.046, 23.284], [1.143, 3.168, 13.431], [7.078, -0.34, 15.82], [7.794, 2.684, 16.792], [1.918, 7.372, 11.745], [9.098, 7.91, 16.106], [8.829, 0.94, 16.09], [4.709, 3.15, 18.339], [9.687, 10.129, 11.814], [3.503, 7.231, 12.668], [9.989, 8.517, 13.773], [3.283, 4.861, 17.794], [10.615, 7.466, 18.679], [6.908, 4.68, 16.244], [8.28, 7.052, 19.708], [6.86, 7.789, 14.17], [7.888, 1.524, 19.439], [2.681, 1.702, 13.213], [10.764, 4.049, 14.793], [1.615, 9.44, 11.2], [1.258, 3.58, 17.886], [1.365, 4.883, 19.873], [10.394, 2.751, 16.049]]}, "run_times": ["melt and quench of 2 cells with the learned potential PET-MAD, 64 runs (166 atoms): 3,004 to 6,030 s each on 4 vCPUs (AMD EPYC).", "r²SCAN relaxation, 127 runs (166 atoms): 113 to 1,209 s each on 16 vCPUs (AMD EPYC, Intel Xeon).", "HSE06 single point, 4 runs (166 atoms): 428 to 587 s each on 16 vCPUs (AMD EPYC)."]}